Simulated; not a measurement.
{"series": "The ions of FeBr(CO)ₙ, in the gas", "what_changes": "the number of CO ligands, n", "about": "These values are gathered from the members' own records, and the series may have further members that aren't given here. A pair of members is compared in the methods that have both. The methods disagree on it if two put it in opposite orders, each by more than any stated margin, and it's otherwise too close to tell if one is within that margin. Signs are counted likewise. A percentage is null where the mean size is within the margin. Agreement between methods doesn't show that they're right.", "quantities": [{"quantity": "the vertical ionisation energy, in eV", "methods_and_checks": ["Single points in PySCF, in a triple-zeta basis with diffuse functions (quadruple zeta for CCSD(T)), on ωB97X-D3(BJ) structures, with a shared spin–orbit shift and, unless the value is vertical, zero-point energy. A member may never have been made. The check that follows covers only the members that are marked as within it. On 24 measured vertical ionisation energies of transition metals' compounds (d⁰ and d¹⁰ halides and oxides, metallocenes and two carbonyls), ωB97M-V is off by a mean of 0.22 eV (2.3%), which passes the limit of 5% that was set beforehand, as do its trends."], "members": [{"member": "FeBr", "note": "The methods disagree on the spin of FeBr: the quartet is lower in ωB97M-V, by up to 0.17 eV. The relaxed FeBr is taken as the sextet in every method.", "ωB97M-V": 7.85, "PBE0-D3(BJ)": 7.97, "r²SCAN-D4": 7.98, "B2GP-PLYP-D3(BJ)": 7.99, "CCSD(T)": 8.04}, {"member": "FeBr(CO)", "ωB97M-V": 8.7, "PBE0-D3(BJ)": 8.64, "r²SCAN-D4": 8.74, "B2GP-PLYP-D3(BJ)": 8.99, "CCSD(T)": 8.66}, {"member": "FeBr(CO)2", "note": "The methods disagree on the spin of FeBr(CO)2: the doublet is lower in r²SCAN-D4 and B2GP-PLYP-D3(BJ), by up to 0.14 eV. The relaxed FeBr(CO)2 is taken as the quartet in every method. In the reference determinant of B2GP-PLYP-D3(BJ), FeBr(CO)2 is a mixture of spins (⟨S²⟩ is 4.08, against 3.75 for a pure quartet), which makes B2GP-PLYP-D3(BJ) less sure.", "ωB97M-V": 8.2, "PBE0-D3(BJ)": 8.25, "r²SCAN-D4": 8.42, "B2GP-PLYP-D3(BJ)": 8.19, "CCSD(T)": 8.08}, {"member": "FeBr(CO)3", "note": "The methods disagree on the spin of FeBr(CO)3: the quartet is lower in ωB97M-V, by up to 0.05 eV. The relaxed FeBr(CO)3 is taken as the doublet in every method.", "ωB97M-V": 8.4, "PBE0-D3(BJ)": 8.45, "r²SCAN-D4": 8.7, "B2GP-PLYP-D3(BJ)": 9.07, "CCSD(T)": 8.58}, {"member": "FeBr(CO)4", "ωB97M-V": 8.15, "PBE0-D3(BJ)": 8.36, "r²SCAN-D4": 8.39, "B2GP-PLYP-D3(BJ)": 8.99}], "agreement": {"margin": 0.05, "all methods": {"on_each_member's_sign": {"agree": 5, "disagree": 0}, "on_each_pair's_order": {"agree": 6, "disagree": 1, "too_close_to_tell": 3}}, "PBE0-D3(BJ) against ωB97M-V": {"on_each_member's_sign": {"agree": 5, "disagree": 0}, "on_each_pair's_order": {"agree": 9, "disagree": 0, "too_close_to_tell": 1}, "mean_difference": 0.074, "mean_absolute_difference_as_percent_of_the_mean_size": 1.2, "mean_absolute_difference_in_changes_between_members_as_percent_of_their_mean_size": 31.3}, "r²SCAN-D4 against ωB97M-V": {"on_each_member's_sign": {"agree": 5, "disagree": 0}, "on_each_pair's_order": {"agree": 8, "disagree": 0, "too_close_to_tell": 2}, "mean_difference": 0.186, "mean_absolute_difference_as_percent_of_the_mean_size": 2.3, "mean_absolute_difference_in_changes_between_members_as_percent_of_their_mean_size": 32.3}, "B2GP-PLYP-D3(BJ) against ωB97M-V": {"on_each_member's_sign": {"agree": 5, "disagree": 0}, "on_each_pair's_order": {"agree": 7, "disagree": 1, "too_close_to_tell": 2}, "mean_difference": 0.386, "mean_absolute_difference_as_percent_of_the_mean_size": 4.7, "mean_absolute_difference_in_changes_between_members_as_percent_of_their_mean_size": 114.4}, "CCSD(T) against ωB97M-V": {"on_each_member's_sign": {"agree": 4, "disagree": 0}, "on_each_pair's_order": {"agree": 5, "disagree": 0, "too_close_to_tell": 1}, "mean_difference": 0.0525, "mean_absolute_difference_as_percent_of_the_mean_size": 1.6, "mean_absolute_difference_in_changes_between_members_as_percent_of_their_mean_size": 41.8}}}, {"quantity": "the adiabatic ionisation energy, in eV", "methods_and_checks": ["Single points in PySCF, in a triple-zeta basis with diffuse functions (quadruple zeta for CCSD(T)), on ωB97X-D3(BJ) structures, with a shared spin–orbit shift and, unless the value is vertical, zero-point energy. A member may never have been made. Each ion has the lowest form that any start reached. Other isomers weren't searched for, and may lie lower. The check that follows covers only the members that are marked as within it. On 23 measured adiabatic ionisation energies of transition metals' compounds (small oxides, carbonyls, Cp compounds and three monofluorides), ωB97M-V is off by a mean of 0.22 eV (2.9%), which passes the limit of 5% that was set beforehand, as do its trends."], "members": [{"member": "FeBr", "note": "The methods disagree on the spin of FeBr: the quartet is lower in ωB97M-V, by up to 0.17 eV. The relaxed FeBr is taken as the sextet in every method.", "ωB97M-V": 7.71, "PBE0-D3(BJ)": 7.83, "r²SCAN-D4": 7.83, "B2GP-PLYP-D3(BJ)": 7.87, "CCSD(T)": 7.9}, {"member": "FeBr(CO)", "ωB97M-V": 8.02, "PBE0-D3(BJ)": 8.19, "r²SCAN-D4": 8.53, "B2GP-PLYP-D3(BJ)": 8.37, "CCSD(T)": 8.1}, {"member": "FeBr(CO)2", "note": "The methods disagree on the spin of FeBr(CO)2: the doublet is lower in r²SCAN-D4 and B2GP-PLYP-D3(BJ), by up to 0.14 eV. The relaxed FeBr(CO)2 is taken as the quartet in every method. In the reference determinant of B2GP-PLYP-D3(BJ), FeBr(CO)2 is a mixture of spins (⟨S²⟩ is 4.08, against 3.75 for a pure quartet), which makes B2GP-PLYP-D3(BJ) less sure.", "ωB97M-V": 7.72, "PBE0-D3(BJ)": 7.86, "r²SCAN-D4": 8.21, "B2GP-PLYP-D3(BJ)": 7.76, "CCSD(T)": 7.71}, {"member": "FeBr(CO)3", "note": "The methods disagree on the spin of FeBr(CO)3: the quartet is lower in ωB97M-V, by up to 0.05 eV. The relaxed FeBr(CO)3 is taken as the doublet in every method. ωB97M-V is 0.40 eV from CCSD(T) for this value, so the main value is unsure. Its own record has more doubts.", "ωB97M-V": 7.46, "PBE0-D3(BJ)": 7.79, "r²SCAN-D4": 8.55, "B2GP-PLYP-D3(BJ)": 8.38, "CCSD(T)": 7.85}, {"member": "FeBr(CO)4", "note": "The quintet of FeBr(CO)4⁺ lies too close to its singlet to be sure of its spin.", "ωB97M-V": 7.91, "PBE0-D3(BJ)": 8.2, "r²SCAN-D4": 8.34, "B2GP-PLYP-D3(BJ)": 8.89}], "agreement": {"margin": 0.05, "all methods": {"on_each_member's_sign": {"agree": 5, "disagree": 0}, "on_each_pair's_order": {"agree": 4, "disagree": 5, "too_close_to_tell": 1}}, "PBE0-D3(BJ) against ωB97M-V": {"on_each_member's_sign": {"agree": 5, "disagree": 0}, "on_each_pair's_order": {"agree": 7, "disagree": 0, "too_close_to_tell": 3}, "mean_difference": 0.21, "mean_absolute_difference_as_percent_of_the_mean_size": 2.7, "mean_absolute_difference_in_changes_between_members_as_percent_of_their_mean_size": 43.2}, "r²SCAN-D4 against ωB97M-V": {"on_each_member's_sign": {"agree": 5, "disagree": 0}, "on_each_pair's_order": {"agree": 5, "disagree": 3, "too_close_to_tell": 2}, "mean_difference": 0.528, "mean_absolute_difference_as_percent_of_the_mean_size": 6.8, "mean_absolute_difference_in_changes_between_members_as_percent_of_their_mean_size": 153.0}, "B2GP-PLYP-D3(BJ) against ωB97M-V": {"on_each_member's_sign": {"agree": 5, "disagree": 0}, "on_each_pair's_order": {"agree": 5, "disagree": 3, "too_close_to_tell": 2}, "mean_difference": 0.49, "mean_absolute_difference_as_percent_of_the_mean_size": 6.3, "mean_absolute_difference_in_changes_between_members_as_percent_of_their_mean_size": 200.0}, "CCSD(T) against ωB97M-V": {"on_each_member's_sign": {"agree": 4, "disagree": 0}, "on_each_pair's_order": {"agree": 3, "disagree": 1, "too_close_to_tell": 2}, "mean_difference": 0.163, "mean_absolute_difference_as_percent_of_the_mean_size": 2.2, "mean_absolute_difference_in_changes_between_members_as_percent_of_their_mean_size": 77.5}}}, {"quantity": "the adiabatic electron affinity, in eV", "methods_and_checks": ["Single points in PySCF, in a triple-zeta basis with diffuse functions (quadruple zeta for CCSD(T)), on ωB97X-D3(BJ) structures, with a shared spin–orbit shift and, unless the value is vertical, zero-point energy. A member may never have been made. Each ion has the lowest form that any start reached. Other isomers weren't searched for, and may lie lower. The check that follows covers only the members that are marked as within it. On 36 measured adiabatic electron affinities of transition metals' compounds (mostly oxides and carbonyls, with only two halides), ωB97M-V is off by a mean of 0.20 eV (9.8%), which passes the limit of 12% that was set beforehand, as do its trends."], "members": [{"member": "FeBr", "note": "The methods disagree on the spin of FeBr: the quartet is lower in ωB97M-V, by up to 0.17 eV. The relaxed FeBr is taken as the sextet in every method.", "ωB97M-V": 1.82, "PBE0-D3(BJ)": 1.59, "r²SCAN-D4": 1.73, "B2GP-PLYP-D3(BJ)": 1.56, "CCSD(T)": 1.71}, {"member": "FeBr(CO)", "note": "In ωB97M-V, FeBr(CO)⁻ is a mixture of spins (⟨S²⟩ is 2.44, against 2.00 for a pure triplet), and no energy is corrected for that.", "ωB97M-V": 1.44, "PBE0-D3(BJ)": 1.38, "r²SCAN-D4": 1.49, "B2GP-PLYP-D3(BJ)": 1.02, "CCSD(T)": 1.69}, {"member": "FeBr(CO)2", "note": "The methods disagree on the spin of FeBr(CO)2: the doublet is lower in r²SCAN-D4 and B2GP-PLYP-D3(BJ), by up to 0.14 eV. The relaxed FeBr(CO)2 is taken as the quartet in every method. ωB97M-V is 0.41 eV from CCSD(T) for this value, so the main value is unsure. Its own record has more doubts.", "ωB97M-V": 1.86, "PBE0-D3(BJ)": 2.1, "r²SCAN-D4": 2.57, "B2GP-PLYP-D3(BJ)": 1.96, "CCSD(T)": 2.27}, {"member": "FeBr(CO)3", "note": "The methods disagree on the spin of FeBr(CO)3: the quartet is lower in ωB97M-V, by up to 0.05 eV. The relaxed FeBr(CO)3 is taken as the doublet in every method. In the reference determinant of CCSD(T), FeBr(CO)3⁻ is a mixture of spins (⟨S²⟩ is 2.61, against 2.00 for a pure triplet), which makes CCSD(T) and B2GP-PLYP-D3(BJ) less sure.", "ωB97M-V": 2.53, "PBE0-D3(BJ)": 2.75, "r²SCAN-D4": 3.01, "B2GP-PLYP-D3(BJ)": 2.04, "CCSD(T)": 2.78}, {"member": "FeBr(CO)4", "note": "The double hybrid lies 1.03 eV outside the other functionals' range for this value. Either side may be wrong, as where one determinant describes a species badly.", "ωB97M-V": 2.33, "PBE0-D3(BJ)": 2.53, "r²SCAN-D4": 2.88, "B2GP-PLYP-D3(BJ)": 3.92}], "agreement": {"margin": 0.05, "all methods": {"on_each_member's_sign": {"agree": 5, "disagree": 0}, "on_each_pair's_order": {"agree": 7, "disagree": 1, "too_close_to_tell": 2}}, "PBE0-D3(BJ) against ωB97M-V": {"on_each_member's_sign": {"agree": 5, "disagree": 0}, "on_each_pair's_order": {"agree": 9, "disagree": 0, "too_close_to_tell": 1}, "mean_difference": 0.074, "mean_absolute_difference_as_percent_of_the_mean_size": 9.5, "mean_absolute_difference_in_changes_between_members_as_percent_of_their_mean_size": 45.4}, "r²SCAN-D4 against ωB97M-V": {"on_each_member's_sign": {"agree": 5, "disagree": 0}, "on_each_pair's_order": {"agree": 9, "disagree": 0, "too_close_to_tell": 1}, "mean_difference": 0.34, "mean_absolute_difference_as_percent_of_the_mean_size": 18.8, "mean_absolute_difference_in_changes_between_members_as_percent_of_their_mean_size": 78.1}, "B2GP-PLYP-D3(BJ) against ωB97M-V": {"on_each_member's_sign": {"agree": 5, "disagree": 0}, "on_each_pair's_order": {"agree": 8, "disagree": 1, "too_close_to_tell": 1}, "mean_difference": 0.104, "mean_absolute_difference_as_percent_of_the_mean_size": 28.7, "mean_absolute_difference_in_changes_between_members_as_percent_of_their_mean_size": 174.0}, "CCSD(T) against ωB97M-V": {"on_each_member's_sign": {"agree": 4, "disagree": 0}, "on_each_pair's_order": {"agree": 4, "disagree": 0, "too_close_to_tell": 2}, "mean_difference": 0.2, "mean_absolute_difference_as_percent_of_the_mean_size": 13.3, "mean_absolute_difference_in_changes_between_members_as_percent_of_their_mean_size": 47.1}}}, {"quantity": "the peak of the total cross section for ionisation by electrons, in Å²", "methods_and_checks": ["The binary-encounter-Bethe (BEB) model, on PySCF's Hartree–Fock orbitals with its threshold moved to DFT's ionisation energy, or on G₀W₀'s levels from ωB97X-D3(BJ). Both have core potentials beyond Ne. On 1 measured peak cross section of a transition metal's compound, BEB on Hartree–Fock's levels is off by 0.30 Å² (2.0%), but that is too few to judge."], "members": [{"member": "FeBr", "note": "The methods disagree on the spin of FeBr: the quartet is lower in ωB97M-V, by up to 0.17 eV. The relaxed FeBr is taken as the sextet in every method.", "BEB on Hartree–Fock's levels": 8.0, "BEB on G₀W₀'s levels": 8.47}, {"member": "FeBr(CO)", "BEB on Hartree–Fock's levels": 9.53, "BEB on G₀W₀'s levels": 10.9}, {"member": "FeBr(CO)2", "note": "The methods disagree on the spin of FeBr(CO)2: the doublet is lower in r²SCAN-D4 and B2GP-PLYP-D3(BJ), by up to 0.14 eV. The relaxed FeBr(CO)2 is taken as the quartet in every method. In the reference determinant of B2GP-PLYP-D3(BJ), FeBr(CO)2 is a mixture of spins (⟨S²⟩ is 4.08, against 3.75 for a pure quartet), which makes B2GP-PLYP-D3(BJ) less sure.", "BEB on Hartree–Fock's levels": 11.7, "BEB on G₀W₀'s levels": 14.0}, {"member": "FeBr(CO)3", "note": "The methods disagree on the spin of FeBr(CO)3: the quartet is lower in ωB97M-V, by up to 0.05 eV. The relaxed FeBr(CO)3 is taken as the doublet in every method.", "BEB on Hartree–Fock's levels": 14.3, "BEB on G₀W₀'s levels": 16.7}, {"member": "FeBr(CO)4", "BEB on Hartree–Fock's levels": 16.4, "BEB on G₀W₀'s levels": 19.3}], "agreement": {"BEB on G₀W₀'s levels against BEB on Hartree–Fock's levels": {"on_each_member's_sign": {"agree": 5, "disagree": 0}, "on_each_pair's_order": {"agree": 10, "disagree": 0}, "mean_difference": 1.89, "mean_absolute_difference_as_percent_of_the_mean_size": 15.8, "mean_absolute_difference_in_changes_between_members_as_percent_of_their_mean_size": 27.3}}}, {"quantity": "the mean static electronic polarisability, in Å³", "methods_and_checks": ["ωB97M-V without its VV10 term, in PySCF, with all electrons in x2c-TZVPPall and diffuse functions. The polarisability is the electronic part alone, from the dipole in small static fields. The check that follows covers only the members that are marked as within it. On 16 measured polarisabilities (of hydrides, halides, three metallocenes and OsO4), ωB97M-V is off by a mean of 0.31 Å³ (3.6%), which passes the limit of 6% that was set beforehand, as do its trends."], "members": [{"member": "FeBr", "note": "The methods disagree on the spin of FeBr: the quartet is lower in ωB97M-V, by up to 0.17 eV. The relaxed FeBr is taken as the sextet in every method.", "ωB97M-V": 9.69}, {"member": "FeBr(CO)", "ωB97M-V": 11.0}, {"member": "FeBr(CO)2", "note": "The methods disagree on the spin of FeBr(CO)2: the doublet is lower in r²SCAN-D4 and B2GP-PLYP-D3(BJ), by up to 0.14 eV. The relaxed FeBr(CO)2 is taken as the quartet in every method. In the reference determinant of B2GP-PLYP-D3(BJ), FeBr(CO)2 is a mixture of spins (⟨S²⟩ is 4.08, against 3.75 for a pure quartet), which makes B2GP-PLYP-D3(BJ) less sure.", "ωB97M-V": 13.0}, {"member": "FeBr(CO)3", "note": "The methods disagree on the spin of FeBr(CO)3: the quartet is lower in ωB97M-V, by up to 0.05 eV. The relaxed FeBr(CO)3 is taken as the doublet in every method.", "ωB97M-V": 14.5}, {"member": "FeBr(CO)4", "ωB97M-V": 16.3}]}]}